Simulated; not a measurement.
{"formula": "TaV2Pt8", "space_group": "C2/m", "property": "altermagnetism and spin splitting", "method": {"name": "r²SCAN", "program": "dft", "known_error": "Its classing of a given order agreed with a second analysis for all 137 antiferromagnets in our tests, so it is as sure as the calculated order and structure."}, "notes": ["The values leave out spin–orbit coupling.", "The remaining notes are on the crystal's structure and ground state.", "r²SCAN can give a metal moments that are too large, or that the real one lacks, and can choose the wrong order."], "structure": {"cell": {"a": 14.12, "b": 3.92, "c": 6.258, "beta": 106.8}, "sites": [["Ta", "2a", 0, 0, 0], ["V", "4i", 0.2796, 0, 0.3574], ["Pt", "4i", 0.1032, 0, 0.4517], ["Pt", "4i", 0.1822, 0, 0.9164], ["Pt", "4i", 0.3595, 0, 0.8088], ["Pt", "4i", 0.4552, 0, 0.2706]], "relaxed_in": "r²SCAN", "starting_structure": "a calculated one from the Alexandria database"}, "values": {"is_altermagnet": false, "largest_spin_moment_within_a_sphere_μB": 1.2}, "ground_state": {"method": "r²SCAN", "program": "dft", "energy_above_hull_meV_per_atom": 36, "magnetic_order": "antiferromagnetic"}, "notes_on_the_results": {"notes": ["In the calculated order, spins are parallel out to 3.92 Å, and opposed in all of the V–V pairs at 4.73 Å and in all at 5.96 Å. The real crystal's pattern can be another.", "It isn't an altermagnet, since a translation takes one spin's atoms to the other's, which makes the two spins' bands the same at every k-point. None of the orders that were searched is one."]}}